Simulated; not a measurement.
{"formula": "Ca4Y3ScTe8", "space_group": "R-3m", "property": "magnetic ground state among collinear orders", "method": {"name": "r²SCAN+rVV10", "program": "dft", "known_error": "On metals with no moment on V to Ni or in an f shell in our tests, it told rightly whether a magnet has a net moment or is an antiferromagnet in 4 of 7, gave moments to 7 of 18 that have no magnetic order, and made weak magnets' moments several times too large. Its competing phases and elements may have used any of our builds. Put on one zero, their energies agreed within 0.13 meV per atom in nine of ten, but about one magnetic run in fifty ended in another state."}, "notes": ["The moments are spins alone, and a site's is that within a sphere whose radius is about 0.4 of its atom's shortest bond.", "The values with spin–orbit coupling rest on a further run, with no atom moved and the spins started along c. All the others leave it out.", "The polarisation is averaged over about 0.1 eV."], "caution": "Some of these results are doubtful; see the notes after them.", "values": {"magnetic_order": "ferromagnetic", "kind_of_order_is_decided_in_this_method": false, "net_moment_μB_per_formula_unit": 0.19, "magnetisation_T": 0.005, "site_moments_μB": {"Sc": 0.11}, "spin_polarisation_at_fermi_level_percent": 2, "with_spin_orbit": {"sizes_of_spin_moments_μB": {"Sc": 0.26}, "net_spin_moment_μB_per_formula_unit": 0.49}, "without_it_on_the_same_k_points": {"sizes_of_spin_moments_μB": {"Sc": 0.26}, "net_spin_moment_μB_per_formula_unit": 0.5}, "list_of_orders": [{"order": "parallel spins (0.3 μB on Sc)", "energy_meV_per_magnetic_atom": 0}, {"order": "spins opposed in 2/3 of the Sc–Sc pairs at 8.70 Å and 1/3 at 8.81 Å (0.2 μB on Sc)", "energy_meV_per_magnetic_atom": 0.6}, {"order": "spins opposed in 2/3 of the Sc–Sc pairs at 8.70 Å and 2/3 at 8.81 Å (0.2 μB on Sc)", "energy_meV_per_magnetic_atom": 1.3}, {"order": "no moments", "energy_meV_per_magnetic_atom": 3.0}]}, "structure": {"cell": {"a": 8.696, "c": 21.72}, "sites": [["Ca", "3a", 0, 0, 0], ["Ca", "9e", 0.5, 0, 0], ["Y", "9d", 0.5, 0, 0.5], ["Sc", "3b", 0, 0, 0.5], ["Te", "6c", 0, 0, 0.2489], ["Te", "18h", 0.1634, 0.8366, 0.5806]], "relaxed_in": "r²SCAN+rVV10", "starting_structure": "a calculated one from the Alexandria database"}, "ground_state": {"method": "r²SCAN+rVV10", "program": "dft", "energy_above_hull_meV_per_atom": 41}, "notes_on_the_results": {"notes": ["By their coarse meshes of k-points, the list's energies can be several meV off.", "The magnetic order is undecided, since the lowest states are too close to rank with confidence. The values are for one of them. DFT often gives a metal weak moments that the real one lacks, so this one's may not be real.", "This is the lowest state found from seven collinear starts. The list's distances and energies, per Sc, are from rougher runs with fewer k-points, on the structure relaxed from parallel spins. With the full k-points, and relaxed only where that promised a gain, the best other state, which has no moments, lies 0.2 meV per Sc higher.", "Its states at the Fermi level have no value with spin–orbit coupling, since the ground state and the further runs with it and without it don't all have the same net moment, which may or may not be the coupling's doing."]}}